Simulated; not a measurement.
{"material": "amorphous B₆₀N₃₀C₁₀ at 2.279 g/cm³", "nominal_atomic_percent": {"B": 60.0, "C": 10.0, "N": 30.0}, "how_its_cells_were_made": "Learned potentials (NEPs) cooled 6 melts of about 100 atoms (starting temperature 3800 to 4200 K) at 8.3 to 130 K/ps, at the stated density. Of several coolings of each, the amorphous one of lowest energy was annealed by the learned potential PET-MAD. The amorphous ones were 6 from NEP89. VASP, in r²SCAN+rVV10 without spin, then relaxed each glass's atoms at 0 K. Springs hindered gas molecules from forming while it was hot, and where there is Si they also hinder any O from bonding to C or H. The density is an input. So fast a quench leaves far more dangling bonds than a real film has, and the composition may really crystallise or unmix.", "cell": "Number 2 of 6. One cell's values scatter about the glass's.", "atoms_in_the_cell": {"B": 60, "C": 10, "N": 30}, "structure": {"method": "A learned potential's quench, last relaxed in r²SCAN+rVV10 by our DFT code.", "cubic_cell_side_angstrom": 9.533, "positions_angstrom": {"B": [[4.19, 0.12, 3.77], [5.69, 7.59, 4.34], [3.62, 7.69, 5.43], [6.33, 5.53, 5.69], [8.48, 1.05, 1.1], [3.97, 1.45, 8.4], [8.52, 2.98, 9.19], [2.58, 1.99, 3.73], [3.71, 7.4, 2.96], [6.73, 5.59, 3.39], [4.74, 1.28, 1.58], [5.87, 7.95, 8.95], [2.03, 5.95, 8.85], [6.5, 0.41, 4.72], [8.91, 8.91, 1.63], [2.98, 3.05, 1.99], [2.7, 3.72, 3.5], [0.44, 3.19, 5.35], [0.46, 2.52, 2.23], [3.89, 7.16, 7.75], [4.58, 1.71, 5.6], [1.78, 1.33, 1.96], [5.46, 8.57, 1.77], [1.28, 0.19, 8.53], [9.32, 8.12, 6.8], [3.17, 3.36, 7.05], [1.41, 4.0, 2.34], [5.94, 3.96, 5.97], [9.5, 4.95, 0.6], [8.95, 5.99, 8.12], [0.66, 4.1, 7.63], [1.97, 2.31, 8.85], [8.14, 1.54, 3.36], [5.56, 3.33, 7.4], [8.34, 8.5, 0.2], [6.22, 2.93, 4.0], [1.03, 1.37, 3.37], [1.87, 6.5, 4.2], [6.78, 8.4, 0.78], [1.78, 0.94, 0.4], [9.21, 5.98, 3.02], [5.78, 3.41, 1.9], [7.57, 3.45, 1.78], [9.01, 1.95, 7.22], [3.79, 3.95, 4.75], [7.8, 7.91, 3.43], [7.67, 9.11, 8.1], [1.87, 6.25, 1.78], [1.1, 3.05, 3.83], [0.06, 5.71, 5.72], [9.31, 9.02, 8.32], [7.13, 4.61, 8.98], [1.67, 2.69, 1.0], [2.76, 5.66, 6.36], [0.15, 7.9, 4.38], [7.4, 6.14, 6.85], [5.77, 2.81, 0.29], [0.07, 0.6, 5.24], [5.41, 8.94, 6.73], [3.95, 6.94, 0.62]], "C": [[4.85, 1.62, 0.15], [6.7, 4.07, 2.95], [0.37, 6.33, 4.31], [2.62, 0.75, 8.48], [9.25, 0.6, 3.78], [4.44, 2.85, 1.6], [9.13, 8.75, 3.16], [0.61, 5.33, 8.83], [8.36, 0.92, 8.13], [8.96, 6.66, 6.75]], "N": [[4.27, 8.03, 6.64], [6.77, 8.52, 4.26], [8.18, 1.6, 9.39], [6.08, 3.67, 8.71], [5.82, 6.16, 4.39], [5.6, 0.55, 5.8], [7.81, 6.48, 2.95], [3.29, 4.38, 6.04], [6.88, 1.63, 3.99], [2.62, 6.34, 0.58], [8.45, 2.24, 2.11], [6.38, 8.57, 7.74], [4.23, 8.16, 4.16], [5.09, 3.11, 4.93], [7.53, 5.72, 8.26], [3.56, 1.18, 4.54], [2.7, 6.65, 5.33], [4.62, 7.28, 8.95], [0.48, 4.41, 6.15], [2.03, 3.32, 7.85], [2.42, 6.85, 2.94], [4.83, 0.21, 2.46], [4.55, 7.4, 1.84], [9.12, 3.15, 7.97], [8.17, 4.16, 0.57], [4.3, 2.35, 7.21], [2.8, 6.21, 7.69], [0.11, 1.87, 5.96], [0.59, 5.38, 1.91], [0.26, 8.73, 5.59]]}}, "density": {"method": "It's an input.", "g_per_cm3": 2.28}, "pressure": {"method": "The static pressure at that density, in r²SCAN+rVV10 by our DFT code.", "known_error": "It was within 1.5 GPa of VASP's in 19 films. It depends on the quench, and isn't a prediction of a deposited film's stress.", "gpa": 3.8}, "thermal_conductivity": {"method": "Calculated by the harmonic theory of Allen and Feldman, in r²SCAN+rVV10 without spin, by our plane-wave PAW DFT code. That relaxed the cell's atoms again at its volume, to 0.003 eV/Å, and found its force constants by perturbation theory, at 500 eV and the k-point (¼, ¼, ¼). They were interpolated to 4×4×4 wavevectors. The long-ranged forces of the Born charges are left out in this cell, where the filled and empty levels at that k-point, which may be a defect's, lie within 0.5 eV, and the levels there are smeared by 0.05 eV. A mode's diffusivity sums its couplings to the others by the heat flux, and we gave that sum's delta function a Gaussian's standard deviation of 2.3 meV, which is four spacings of the lower half of the modes. The modes have Bose–Einstein statistics, and the structure is frozen at every temperature. Anharmonicity, the long free paths of sound waves, any electrons' heat and a film's interfaces are left out.", "known_error": "It failed its check, and can read far too low. For 17 films of silicon nitride, silicon and carbon at room temperature, it gave a median 0.7 of the measured value, and 0.4 to 1.0 for eight in ten. It told them apart no better than one constant does. Hydrogenated silicon came out at a third of the measured value, and a bulk diamond-like carbon at under a tenth. Three carbon films read 0.8 to 1.5 at room temperature, and 0.4 to 0.9 at 100 K.", "cautions": ["Some of these results are doubtful; see the notes after them."], "at_300_k_w_per_m_k": 1.59, "along_x_y_and_z_at_300_k_w_per_m_k": [1.39, 1.42, 1.98], "by_temperature_w_per_m_k": {"100 K": 0.42, "150 K": 0.747, "200 K": 1.07, "250 K": 1.36, "300 K": 1.59, "400 K": 1.95, "500 K": 2.18, "600 K": 2.34}, "notes_on_the_results": {"cautions": ["In this cell, halving or doubling the Gaussian changes the value at 100 K by 16%."]}}, "run_times": ["r²SCAN+rVV10 relaxation, perturbation theory and Allen–Feldman sums in our DFT code (100 atoms): 298 s on 16 vCPUs (AMD EPYC)."]}